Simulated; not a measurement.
{"formula": "BeGeN2", "space_group": "I-42d", "property": "point defect", "of": {"defect": "interstitial Ge"}, "method": {"name": "HSE06 supercell at one k-point, with the atoms held where r²SCAN left them after a search in PBEsol, and corrected for its size", "program": "VASP 6.6.1, with our DFT code for the band gap and the permittivities, and pydefect 0.10.1 for the correction"}, "notes": ["Charges from +4 to −2 were calculated, in a supercell of 96 atoms whose images lie 9.8 Å apart. There, at one mean-value k-point, away from Γ, VASP relaxed 26 defect structures with PBEsol, and then, with r²SCAN, the best at each charge that the defect held. A relaxation stops, often at its first step in the second functional, once it is predicted to gain under 4 meV more in the first or 8 meV in the second, and that gain is counted. One that runs out of steps may have up to 50 meV left. The size correction (after Kumagai and Oba) uses a static permittivity of 8.9 to 9.5 by axis.", "The remaining notes are on the crystal's structure and ground state.", "The gap in r²SCAN is typically 20 to 30% too narrow, by our tests."], "caution": "Some of these results are doubtful; see the notes after them.", "values": {"host_band_gap_eV": 4.46, "stable_charges": [4, 3, 2, 0, -1], "transition_levels": [{"charges": "+4/+3", "above_valence_band_eV": 0.75, "below_conduction_band_eV": 3.71}, {"charges": "+3/+2", "above_valence_band_eV": 3.06, "below_conduction_band_eV": 1.4}, {"charges": "+2/0", "above_valence_band_eV": 3.3, "below_conduction_band_eV": 1.16}, {"charges": "0/-1", "above_valence_band_eV": 3.64, "below_conduction_band_eV": 0.82}]}, "structure": {"cell": {"a": 4.177, "c": 8.429}, "sites": [["Be", "4a", 0, 0, 0], ["Ge", "4b", 0, 0, 0.5], ["N", "8d", 0.2321, 0.25, 0.125]], "relaxed_in": "r²SCAN", "starting_structure": "a calculated one from the Alexandria database"}, "ground_state": {"method": "r²SCAN", "program": "our DFT code", "energy_above_hull_meV_per_atom": 0, "magnetic_order": "none"}, "notes_on_the_results": {"notes": ["VASP then ran HSE06 on seven of the defect's structures and on the perfect cell, with the atoms held. Those are the states that were stable in r²SCAN or might become so, and the hybrid hasn't tested any other charge. The valence-band top is the perfect cell's highest level, moved by r²SCAN's step from its k-point to the true top, and the gap of 4.5 eV is HSE06's by our DFT code.", "As the Fermi level rises through the gap, the defect's charge goes from +4 to +3, then +2, then 0, then −1. (+4/+3) lies 0.75 eV above the valence-band top and 3.71 eV below the conduction-band bottom. (+3/+2) lies 3.06 eV above the valence-band top and 1.40 eV below the conduction-band bottom. (+2/0) lies 3.30 eV above the valence-band top and 1.16 eV below the conduction-band bottom. It takes more than one electron at once (negative U), and there the charge +1 lies 0.55 eV higher. (0/−1) lies 3.64 eV above the valence-band top and 0.82 eV below the conduction-band bottom.", "Counting from the valence-band top, the study from r²SCAN's energies, in the same gap, has (+4/+3) at 0.73 eV; (+3/+2) at 3.10 eV; (+2/0) at 3.28 eV; (0/−1) at 3.67 eV.", "At a charge of +2, it has 3 N at 1.85 to 1.99 Å, and one Be atom has moved 2.1 Å away from it. At a charge of +3, with one unpaired electron and 65% of the atoms' spin on two Ge and two N, it has 4 N at 1.88 to 1.97 Å, and one Be atom has moved 3.1 Å away from it. At a charge of 0, it has 3 N at 1.84 to 2.16 Å, and one Ge atom has moved 1.2 Å away from it. At a charge of +4, it has 4 N at 1.84 to 1.89 Å, and one Be atom has moved 3.0 Å away from it. At a charge of −1, with one unpaired electron and 47% of the atoms' spin on two Ge, it has 2 N at 1.84 to 1.87 Å and 1 Ge at 2.19 Å, and one Ge atom has moved 1.2 Å away from it.", "Each charge's spin was chosen at a k-point that splits degenerate levels, and in PBEsol unless another came close there, so a higher one may be the true one. Only its likeliest places were calculated, so a lower one may have been missed. At a charge of +2, +3 and +4 it has pushed one Be so far that it may have taken that atom's site, and left that atom as the interstitial. The two may then cost less apart. Only the nearest neighbours are listed, so longer bonds may be left out.", "HSE06 often makes so wide a gap too narrow, by a few tenths of an eV or, in the widest, by over 2 eV, so levels may lie further from one edge or both than is given, and one just inside the true gap may be missed.", "Another form of this crystal is 3 meV per atom lower, so this one may be unstable to a distortion that this supercell can't hold."], "on_the_method": {"known_error": "This sort of defect wasn't checked systematically, but donors' levels deeper than 0.1 eV were 0.3 eV from measured ones on average, and anion vacancies' 0.5 eV."}}, "run_times": {"this_property": ["Our DFT code, r²SCAN single point (8 atoms, 128 k-points): 6 s on 4 vCPUs (AMD EPYC).", "Our DFT code, HSE06 single point with band energies (8 atoms, 75 k-points, bands at 1 k-point): 10 s on 16 vCPUs (AMD EPYC).", "Our DFT code, r²SCAN single point with band energies (8 atoms, 245 k-points, bands at 4 k-points): 4 s on 4 vCPUs (AMD EPYC).", "Our DFT code, r²SCAN DFPT Γ-point phonons, permittivity and Born charges with their ground state (8 atoms, 128 k-points, further k-points of its own for the field's response): 21 s on 4 vCPUs (AMD EPYC).", "pydefect, finite-size charge corrections, 33 runs: 2 to 3 s each on 4 vCPUs (AMD EPYC), summing to 77 s.", "Its runs, timed or not, include those on the perfect crystal, and the semilocal search for the defect's structures."]}}